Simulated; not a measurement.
{"subject": "A step of wet etching: the Ge–N bond of GeF₃–NH₂, attacked in water by OH⁻, with 3 further water molecules", "context": "The cluster is a free molecule that stands for one site of the oxidised surface of a nitride of Ge, with no lattice to hold it. The etchant is met in TMAH, KOH and ammonia baths. Clusters and etchants are crossed systematically, so this needn't be a workable etch, and one step's rate isn't a film's etch rate.", "cluster_smiles": "[F][Ge:1]([F])([F])[NH2:2]", "etchant_smiles": "[OH-:3]", "numbered_atoms": "1 is the centre, 2 leaves it, and 3 or an atom like it attacks. Protons on N, O, S and halogens are free to move, so the names are of the starting forms.", "total_charge": -1, "method": {"search": "A learned potential (OrbMol-v2), with a correction for the solvent that we fitted to DFT, searched at random for the complexes, intermediates and saddles, with protons passing directly or by way of the other molecules. It kept only paths on which the named etchant breaks the named bond, though a water may bind the centre too, and which leave the cluster's other bonds whole. So an attack by another of the molecules, on another bond or on a capping group may be faster. Most of that search ran on a quicker network that we taught to copy the potential, which then refined the lowest. All structures are closed shells, so no path by way of radicals, or of the solid's own electrons and holes, was searched.", "structures_and_vibrations": "B3LYP-D4 in PySCF, in a C-PCM continuum of water with SMD's radii (but at least 2 Å for metals), then converged the lowest candidates, followed each saddle downhill to both its ends by relaxations in short steps, and gave the vibrations, by differences of its forces. Its basis is def2-SVP on H to F, and def2-TZVP on heavier atoms without the main groups' f functions, with diffuse functions on N, chalcogens and halogens. Every structure, vibration and energy here is from DFT or beyond. ", "energies": "Final energies are single points by PySCF, in the def2-TZVPD basis with density fitting, in SMD's continuum of water at 25 °C, with SMD18's radii for Br and I and at least 2 Å for each metal. Elements past Kr have def2's scalar-relativistic core potentials, and there is no other relativity, no spin–orbit coupling and no counterpoise correction. The second continuum is C-PCM, with 1.2 times the van der Waals radii (1.32 Å for H, and at least 2.4 Å for metals) and no surface tensions. The values in a vacuum are on the same structures. There most ions with two or more negative charges don't bind their last electrons, which only the basis holds in. CCSD(T) is a composite estimate of its basis limit in a vacuum, with ωB97M-V's solvation energy added: Hartree–Fock in quadruple zeta, MP2's correlation extrapolated from triple and quadruple zeta (both by PySCF), and Psi4's DLPNO-CCSD(T) less its local MP2 in triple zeta, with its normal cut-offs, but for a tight one on pairs and looser ones on triples. The bases are jun-cc-pV(n+d)Z for H, B to F and Al to Cl, cc-pwCVnZ for the d block, and aug-cc-pwCVnZ less its highest diffuse shell for the heavier p block, with core potentials from Cu on. The d block's outer cores and the heavier p block's d shells are correlated, and other cores are frozen. On 14 small reactions of ours, the local approximation was 0.014 eV (0.6% of their mean size) from canonical CCSD(T) on average, and at most 0.04 eV (3%), and bound every complex a little too weakly.", "charges_and_bond_orders": "Charges, Wiberg's bond orders (both in intrinsic atomic orbitals) and frontier levels are ωB97M-V's in SMD. Atoms are numbered by their lines in that point's own structure, and angles are in degrees.", "free_energies": "A free energy adds to each method's energy the zero-point and thermal terms of a rigid rotor and harmonic oscillator, with Grimme's free-rotor entropy for soft modes, at 1 mol/L. Each state is the lowest arrangement that was found for it, with no symmetry number or entropy of conformers, so values are for one bond. Changes of conformer and of hydrogen bonds, the moves of protons away from an intermediate's centre or within the reactants' and products' complexes, and a metal's uptake of water are all taken to be fast.", "barriers_and_rates": "The barrier is the largest rise in free energy along the path, from the separate reactants, their complex, or any intermediate that is reached before that rise's top. B3LYP-D4, with estimated thermal terms, judges which minima off the path are so reached. But where such a minimum seemed deep enough to raise the barrier, and its way in lay within about 30 kJ/mol of that top, ωB97M-V at 25 °C settles it for all methods. Every method's barrier is along the path that is lowest by ωB97M-V, which needn't be its own lowest. Rates are Eyring's, with no tunnelling or recrossing. The continuum is that of pure water at 25 °C at every temperature, which is a rough stand-in for a hot or concentrated bath, and its own entropy is counted in the energy. Bringing molecules together costs a gas's entropy here, so a barrier from the separate reactants probably grows too fast with temperature, by roughly 15 kJ/mol in 100 K, and these rates give no reliable activation energy."}, "known_errors": "These calculations missed their check against measurements, in every method. On 31 measured rates of molecules in water, ωB97M-V's barriers are 13 kJ/mol (17%) off on average, which is over a hundredfold in rate. It orders 49 of 53 clearly different pairs of molecules' rates rightly, but its differences are about as far off as the measured ones are large. Against 19 etch rates of Si, Ge and their compounds, each taken as one site's barrier, it's 27 kJ/mol (30%) off, and orders only 16 of 21 clear pairs rightly, so it doesn't predict selectivities. Its 22 activation energies are 30 kJ/mol (51%) too low on average. No molecule tested an oxidation, fluoride's attack on Si, or any bond of Si or Ge but Si–O, and nothing tested HfO₂, ZrO₂, a low-k film or any III–V compound but AlN. Water's own path also runs in such a bath, so a barrier above water's doesn't mean that this etchant slows the step. In our own tests, three new searches in place of the one, with an earlier and less thorough way of following them up, moved 102 barriers by 4 kJ/mol (6%) on average, 13 of them by over 10, and by at most 26. Converging and vibrating the structures again in a triple-zeta basis on every atom moved 21 smaller cases' barriers by 1.2 kJ/mol (1.4%) on average, and by at most 4. The forces leave out the grid's response. Adding it, on a finer grid, moved 34 structures' free energies by 0.3 kJ/mol on average (0.4% of a typical barrier), and by at most 3.", "separate_reactants": {"about": "The zero of every level is the cluster alone at 1 mol/L, and the etchant together with its waters at 1 mol/L, each in the continuum.", "cluster": {"centre": "Ge2", "centre's_charge": 1.94, "centre's_neighbours": [{"atoms": "Ge2–N1", "group": "NH₂, which leaves", "length_ang": 1.785, "bond_order": 0.96, "charge": -0.97, "hydrogen_bonds_accepted": 0}, {"atoms": "Ge2–F3", "group": "F", "length_ang": 1.741, "bond_order": 0.66, "charge": -0.56, "hydrogen_bonds_accepted": 0, "angle_from_the_leaving_atom": 112}, {"atoms": "Ge2–F4", "group": "F", "length_ang": 1.741, "bond_order": 0.66, "charge": -0.56, "hydrogen_bonds_accepted": 0, "angle_from_the_leaving_atom": 112}, {"atoms": "Ge2–F5", "group": "F", "length_ang": 1.75, "bond_order": 0.65, "charge": -0.56, "hydrogen_bonds_accepted": 0, "angle_from_the_leaving_atom": 121}], "highest_filled_eV": -11.153, "lowest_empty_eV": 0.429}, "etchant_with_its_waters": {"molecules": "OH⁻ + 3 H₂O", "highest_filled_eV": -9.85}}, "mechanism": "associative: the centre takes a new group, and the bond breaks afterwards", "lowest_path_found": [{"point": "the reactants' complex", "molecules": "GeHNF₃⁻ + 4 H₂O", "free_energy_at_25_C_kJ_per_mol": {"ωB97M-V": 32.7, "PBE0-D3(BJ)": 28.9, "r²SCAN-D4": 28.4, "LC-ωPBE-D3(BJ)": 42.3, "CCSD(T)": 27.0, "ωB97M-V in C-PCM": 23.7}, "energy_without_thermal_terms_by_ωB97M-V_kJ_per_mol": -33.5, "centre": "Ge2", "centre's_charge": 1.8, "centre's_neighbours": [{"atoms": "Ge2–N5", "group": "NH, which leaves", "length_ang": 1.748, "bond_order": 1.21, "charge": -1.12, "hydrogen_bonds_accepted": 2}, {"atoms": "Ge2–F1", "group": "F", "length_ang": 1.773, "bond_order": 0.61, "charge": -0.58, "hydrogen_bonds_accepted": 0, "angle_from_the_leaving_atom": 122}, {"atoms": "Ge2–F3", "group": "F", "length_ang": 1.772, "bond_order": 0.6, "charge": -0.57, "hydrogen_bonds_accepted": 1, "angle_from_the_leaving_atom": 112}, {"atoms": "Ge2–F4", "group": "F", "length_ang": 1.775, "bond_order": 0.6, "charge": -0.58, "hydrogen_bonds_accepted": 0, "angle_from_the_leaving_atom": 122}], "imaginary_modes_counted_as_real_per_cm": ["32i"]}, {"point": "saddle 1", "what": "Between the two ends of its descents, Ge2–O6 forms and H12 moves from O6 to O7.", "unstable_mode_per_cm": "53i", "that_mode_mostly_changes": ["Ge2–O6"], "free_energy_at_25_C_kJ_per_mol": {"ωB97M-V": 38.2, "PBE0-D3(BJ)": 35.2, "r²SCAN-D4": 32.4, "LC-ωPBE-D3(BJ)": 42.4, "CCSD(T)": 38.8, "ωB97M-V in C-PCM": 33.5}, "energy_without_thermal_terms_by_ωB97M-V_kJ_per_mol": -26.1, "centre": "Ge2", "centre's_charge": 1.9, "centre's_neighbours": [{"atoms": "Ge2–N5", "group": "NH₂, which leaves", "length_ang": 1.779, "bond_order": 0.97, "charge": -0.98, "hydrogen_bonds_accepted": 1}, {"atoms": "Ge2–F1", "group": "F", "length_ang": 1.75, "bond_order": 0.65, "charge": -0.56, "hydrogen_bonds_accepted": 0, "angle_from_the_leaving_atom": 112}, {"atoms": "Ge2–F3", "group": "F", "length_ang": 1.753, "bond_order": 0.64, "charge": -0.56, "hydrogen_bonds_accepted": 0, "angle_from_the_leaving_atom": 122}, {"atoms": "Ge2–F4", "group": "F", "length_ang": 1.743, "bond_order": 0.66, "charge": -0.56, "hydrogen_bonds_accepted": 0, "angle_from_the_leaving_atom": 113}, {"atoms": "Ge2–O6", "group": "OH₂", "length_ang": 3.386, "bond_order": 0, "charge": -0.88, "hydrogen_bonds_accepted": 0, "angle_from_the_leaving_atom": 83}]}, {"point": "intermediate 1", "what": "an adduct", "molecules": "GeH₃NOF₃⁻ + 3 H₂O", "free_energy_at_25_C_kJ_per_mol": {"ωB97M-V": -96.1, "PBE0-D3(BJ)": -89.4, "r²SCAN-D4": -96.6, "LC-ωPBE-D3(BJ)": -89.9, "CCSD(T)": -87.6, "ωB97M-V in C-PCM": -106.3}, "energy_without_thermal_terms_by_ωB97M-V_kJ_per_mol": -178.0, "centre": "Ge2", "centre's_charge": 1.8, "centre's_neighbours": [{"atoms": "Ge2–N5", "group": "NH₂, which leaves", "length_ang": 1.838, "bond_order": 0.81, "charge": -0.95, "hydrogen_bonds_accepted": 1}, {"atoms": "Ge2–F1", "group": "F", "length_ang": 1.866, "bond_order": 0.47, "charge": -0.62, "hydrogen_bonds_accepted": 1, "angle_from_the_leaving_atom": 92}, {"atoms": "Ge2–F3", "group": "F", "length_ang": 1.856, "bond_order": 0.49, "charge": -0.65, "hydrogen_bonds_accepted": 0, "angle_from_the_leaving_atom": 92}, {"atoms": "Ge2–F4", "group": "F", "length_ang": 1.79, "bond_order": 0.58, "charge": -0.6, "hydrogen_bonds_accepted": 0, "angle_from_the_leaving_atom": 122}, {"atoms": "Ge2–O6", "group": "OH", "length_ang": 1.803, "bond_order": 0.72, "charge": -0.85, "hydrogen_bonds_accepted": 1, "angle_from_the_leaving_atom": 124}]}, {"point": "saddle 2", "what": "Between the two ends of its descents, Ge2–O6 forms.", "unstable_mode_per_cm": "84i", "that_mode_mostly_changes": ["Ge2–O6"], "free_energy_at_25_C_kJ_per_mol": {"ωB97M-V": -70.2, "PBE0-D3(BJ)": -57.6, "r²SCAN-D4": -70.4, "LC-ωPBE-D3(BJ)": -59.7, "CCSD(T)": -55.3, "ωB97M-V in C-PCM": -79.0}, "energy_without_thermal_terms_by_ωB97M-V_kJ_per_mol": -146.8, "note": "By ωB97M-V, with the thermal terms, it lies under a neighbouring minimum, and so is no barrier from that side.", "centre": "Ge2", "centre's_charge": 1.77, "centre's_neighbours": [{"atoms": "Ge2–N5", "group": "NH₂, which leaves", "length_ang": 1.867, "bond_order": 0.77, "charge": -0.94, "hydrogen_bonds_accepted": 1}, {"atoms": "Ge2–F1", "group": "F", "length_ang": 1.808, "bond_order": 0.55, "charge": -0.62, "hydrogen_bonds_accepted": 0, "angle_from_the_leaving_atom": 105}, {"atoms": "Ge2–F3", "group": "F", "length_ang": 1.841, "bond_order": 0.5, "charge": -0.65, "hydrogen_bonds_accepted": 0, "angle_from_the_leaving_atom": 91}, {"atoms": "Ge2–F4", "group": "F", "length_ang": 1.889, "bond_order": 0.45, "charge": -0.63, "hydrogen_bonds_accepted": 1, "angle_from_the_leaving_atom": 89}, {"atoms": "Ge2–O6", "group": "OH₂", "length_ang": 2.735, "bond_order": 0.1, "charge": -0.78, "hydrogen_bonds_accepted": 0, "angle_from_the_leaving_atom": 80}, {"atoms": "Ge2–O9", "group": "OH", "length_ang": 1.809, "bond_order": 0.73, "charge": -0.88, "hydrogen_bonds_accepted": 0, "angle_from_the_leaving_atom": 155}]}, {"point": "intermediate 2", "what": "an adduct", "molecules": "GeH₅NO₂F₃⁻ + 2 H₂O", "free_energy_at_25_C_kJ_per_mol": {"ωB97M-V": -69.4, "PBE0-D3(BJ)": -57.7, "r²SCAN-D4": -74.2, "LC-ωPBE-D3(BJ)": -59.5, "CCSD(T)": -46.5, "ωB97M-V in C-PCM": -83.1}, "energy_without_thermal_terms_by_ωB97M-V_kJ_per_mol": -154.8, "centre": "Ge2", "centre's_charge": 1.75, "centre's_neighbours": [{"atoms": "Ge2–N5", "group": "NH₂, which leaves", "length_ang": 1.899, "bond_order": 0.71, "charge": -0.94, "hydrogen_bonds_accepted": 1}, {"atoms": "Ge2–F1", "group": "F", "length_ang": 1.861, "bond_order": 0.48, "charge": -0.66, "hydrogen_bonds_accepted": 0, "angle_from_the_leaving_atom": 92}, {"atoms": "Ge2–F3", "group": "F", "length_ang": 1.848, "bond_order": 0.5, "charge": -0.65, "hydrogen_bonds_accepted": 0, "angle_from_the_leaving_atom": 96}, {"atoms": "Ge2–F4", "group": "F", "length_ang": 1.85, "bond_order": 0.49, "charge": -0.66, "hydrogen_bonds_accepted": 0, "angle_from_the_leaving_atom": 91}, {"atoms": "Ge2–O7", "group": "OH", "length_ang": 1.862, "bond_order": 0.63, "charge": -0.86, "hydrogen_bonds_accepted": 1, "angle_from_the_leaving_atom": 171}, {"atoms": "Ge2–O9", "group": "OH₂", "length_ang": 2.133, "bond_order": 0.32, "charge": -0.71, "hydrogen_bonds_accepted": 0, "angle_from_the_leaving_atom": 87}]}, {"point": "saddle 3", "what": "Between the two ends of its descents, H12 moves from O6 to O7 and H13 moves from O7 to N5.", "unstable_mode_per_cm": "1041i", "that_mode_mostly_changes": ["N5–H13", "O7–H13"], "free_energy_at_25_C_kJ_per_mol": {"ωB97M-V": -65.7, "PBE0-D3(BJ)": -59.7, "r²SCAN-D4": -79.8, "LC-ωPBE-D3(BJ)": -60.6, "CCSD(T)": -41.8, "ωB97M-V in C-PCM": -73.5}, "energy_without_thermal_terms_by_ωB97M-V_kJ_per_mol": -141.6, "centre": "Ge2", "centre's_charge": 1.77, "centre's_neighbours": [{"atoms": "Ge2–N5", "group": "NH₂, which leaves", "length_ang": 1.937, "bond_order": 0.63, "charge": -0.85, "hydrogen_bonds_accepted": 1}, {"atoms": "Ge2–F1", "group": "F", "length_ang": 1.85, "bond_order": 0.49, "charge": -0.65, "hydrogen_bonds_accepted": 0, "angle_from_the_leaving_atom": 90}, {"atoms": "Ge2–F3", "group": "F", "length_ang": 1.838, "bond_order": 0.51, "charge": -0.64, "hydrogen_bonds_accepted": 0, "angle_from_the_leaving_atom": 93}, {"atoms": "Ge2–F4", "group": "F", "length_ang": 1.863, "bond_order": 0.47, "charge": -0.62, "hydrogen_bonds_accepted": 1, "angle_from_the_leaving_atom": 89}, {"atoms": "Ge2–O6", "group": "OH₂", "length_ang": 2.104, "bond_order": 0.34, "charge": -0.71, "hydrogen_bonds_accepted": 0, "angle_from_the_leaving_atom": 86}, {"atoms": "Ge2–O8", "group": "OH", "length_ang": 1.834, "bond_order": 0.68, "charge": -0.91, "hydrogen_bonds_accepted": 0, "angle_from_the_leaving_atom": 172}], "other_changing_bonds": [{"atoms": "N5–H13", "length_ang": 1.306, "bond_order": 0.43}, {"atoms": "O6–H12", "length_ang": 1.024, "bond_order": 0.66}, {"atoms": "O7–H12", "length_ang": 1.56, "bond_order": 0.18}, {"atoms": "O7–H13", "length_ang": 1.207, "bond_order": 0.44}]}, {"point": "intermediate 3", "what": "an adduct", "molecules": "GeH₅NO₂F₃⁻ + 2 H₂O", "free_energy_at_25_C_kJ_per_mol": {"ωB97M-V": -137.1, "PBE0-D3(BJ)": -124.2, "r²SCAN-D4": -141.0, "LC-ωPBE-D3(BJ)": -130.7, "CCSD(T)": -115.0, "ωB97M-V in C-PCM": -145.4}, "energy_without_thermal_terms_by_ωB97M-V_kJ_per_mol": -224.0, "centre": "Ge2", "centre's_charge": 1.78, "centre's_neighbours": [{"atoms": "Ge2–N5", "group": "NH₃, which leaves", "length_ang": 2.061, "bond_order": 0.44, "charge": -0.75, "hydrogen_bonds_accepted": 0}, {"atoms": "Ge2–F1", "group": "F", "length_ang": 1.857, "bond_order": 0.49, "charge": -0.65, "hydrogen_bonds_accepted": 0, "angle_from_the_leaving_atom": 85}, {"atoms": "Ge2–F3", "group": "F", "length_ang": 1.858, "bond_order": 0.49, "charge": -0.65, "hydrogen_bonds_accepted": 0, "angle_from_the_leaving_atom": 86}, {"atoms": "Ge2–F4", "group": "F", "length_ang": 1.843, "bond_order": 0.51, "charge": -0.64, "hydrogen_bonds_accepted": 0, "angle_from_the_leaving_atom": 173}, {"atoms": "Ge2–O7", "group": "OH", "length_ang": 1.863, "bond_order": 0.6, "charge": -0.89, "hydrogen_bonds_accepted": 1, "angle_from_the_leaving_atom": 92}, {"atoms": "Ge2–O8", "group": "OH", "length_ang": 1.866, "bond_order": 0.59, "charge": -0.88, "hydrogen_bonds_accepted": 1, "angle_from_the_leaving_atom": 91}]}, {"point": "saddle 4", "what": "Between the two ends of its descents, Ge2–N5 breaks.", "unstable_mode_per_cm": "163i", "that_mode_mostly_changes": ["Ge2–N5"], "free_energy_at_25_C_kJ_per_mol": {"ωB97M-V": -91.5, "PBE0-D3(BJ)": -77.5, "r²SCAN-D4": -92.1, "LC-ωPBE-D3(BJ)": -80.9, "CCSD(T)": -77.5, "ωB97M-V in C-PCM": -101.4}, "energy_without_thermal_terms_by_ωB97M-V_kJ_per_mol": -167.9, "centre": "Ge2", "centre's_charge": 1.82, "centre's_neighbours": [{"atoms": "Ge2–N5", "group": "NH₃, which leaves", "length_ang": 2.911, "bond_order": 0.09, "charge": -0.85, "hydrogen_bonds_accepted": 1}, {"atoms": "Ge2–F1", "group": "F", "length_ang": 1.856, "bond_order": 0.48, "charge": -0.62, "hydrogen_bonds_accepted": 1, "angle_from_the_leaving_atom": 88}, {"atoms": "Ge2–F3", "group": "F", "length_ang": 1.784, "bond_order": 0.58, "charge": -0.6, "hydrogen_bonds_accepted": 0, "angle_from_the_leaving_atom": 175}, {"atoms": "Ge2–F4", "group": "F", "length_ang": 1.852, "bond_order": 0.5, "charge": -0.65, "hydrogen_bonds_accepted": 0, "angle_from_the_leaving_atom": 90}, {"atoms": "Ge2–O7", "group": "OH", "length_ang": 1.8, "bond_order": 0.73, "charge": -0.89, "hydrogen_bonds_accepted": 0, "angle_from_the_leaving_atom": 71}, {"atoms": "Ge2–O8", "group": "OH", "length_ang": 1.812, "bond_order": 0.7, "charge": -0.84, "hydrogen_bonds_accepted": 1, "angle_from_the_leaving_atom": 76}]}, {"point": "the products' complex", "molecules": "GeH₂O₂F₃⁻ + NH₃ + 2 H₂O", "free_energy_at_25_C_kJ_per_mol": {"ωB97M-V": -115.5, "PBE0-D3(BJ)": -107.9, "r²SCAN-D4": -120.4, "LC-ωPBE-D3(BJ)": -109.9, "CCSD(T)": -105.6, "ωB97M-V in C-PCM": -130.1}, "energy_without_thermal_terms_by_ωB97M-V_kJ_per_mol": -190.1, "centre": "Ge2", "centre's_charge": 1.84, "centre's_neighbours": [{"atoms": "Ge2–N5", "group": "NH₃, which leaves", "length_ang": 3.883, "bond_order": 0, "charge": -0.82, "hydrogen_bonds_accepted": 1}, {"atoms": "Ge2–F1", "group": "F", "length_ang": 1.79, "bond_order": 0.58, "charge": -0.6, "hydrogen_bonds_accepted": 0}, {"atoms": "Ge2–F3", "group": "F", "length_ang": 1.852, "bond_order": 0.5, "charge": -0.65, "hydrogen_bonds_accepted": 0}, {"atoms": "Ge2–F4", "group": "F", "length_ang": 1.834, "bond_order": 0.51, "charge": -0.65, "hydrogen_bonds_accepted": 0}, {"atoms": "Ge2–O7", "group": "OH", "length_ang": 1.778, "bond_order": 0.77, "charge": -0.88, "hydrogen_bonds_accepted": 1}, {"atoms": "Ge2–O8", "group": "OH", "length_ang": 1.805, "bond_order": 0.71, "charge": -0.86, "hydrogen_bonds_accepted": 1}]}], "barrier": {"at_25_C_kJ_per_mol": {"ωB97M-V": 45.6, "PBE0-D3(BJ)": 46.7, "r²SCAN-D4": 48.9, "LC-ωPBE-D3(BJ)": 49.8, "CCSD(T)": 45.8, "ωB97M-V in C-PCM": 43.9}, "range_over_the_methods_kJ_per_mol": 5.9, "that_range_as_percent_of_ωB97M-V's_barrier": 13, "by_ωB97M-V_it_runs": "from intermediate 3 to saddle 4", "its_parts_by_ωB97M-V_kJ_per_mol": {"energy_in_a_vacuum": 30.8, "the_continuum": 25.2, "zero_point_energy": -7.7, "thermal_enthalpy": 1.9, "minus_T_times_entropy": -4.6}, "the_same_rise_by_the_structures'_B3LYP-D4_kJ_per_mol": 49.6}, "rates": [{"celsius": 25, "barrier_by_ωB97M-V_kJ_per_mol": 45.6, "log10_of_the_rate_per_second_with_1_mol_per_L_of_etchant": {"ωB97M-V": 4.8, "PBE0-D3(BJ)": 4.6, "r²SCAN-D4": 4.2, "LC-ωPBE-D3(BJ)": 4.1, "CCSD(T)": 4.8, "ωB97M-V in C-PCM": 5.1}}, {"celsius": 80, "barrier_by_ωB97M-V_kJ_per_mol": 48.8, "log10_of_the_rate_per_second_with_1_mol_per_L_of_etchant": {"ωB97M-V": 5.7, "PBE0-D3(BJ)": 6.0, "r²SCAN-D4": 5.7, "LC-ωPBE-D3(BJ)": 5.0, "CCSD(T)": 5.6, "ωB97M-V in C-PCM": 6.3}}], "another_path": {"mechanism": "associative: the centre takes a new group, and the bond breaks afterwards", "points": ["the reactants' complex", {"point": "saddle 5", "what": "Between the two ends of its descents, Ge2–O8 forms.", "unstable_mode_per_cm": "77i", "that_mode_mostly_changes": ["Ge2–O8"], "free_energy_at_25_C_kJ_per_mol": {"ωB97M-V": 40.0, "PBE0-D3(BJ)": 40.3, "r²SCAN-D4": 35.1, "LC-ωPBE-D3(BJ)": 51.6, "CCSD(T)": 39.7, "ωB97M-V in C-PCM": 27.0}, "energy_without_thermal_terms_by_ωB97M-V_kJ_per_mol": -28.1, "centre": "Ge2", "centre's_charge": 1.78, "centre's_neighbours": [{"atoms": "Ge2–N5", "group": "NH, which leaves", "length_ang": 1.758, "bond_order": 1.16, "charge": -1.12, "hydrogen_bonds_accepted": 2}, {"atoms": "Ge2–F1", "group": "F", "length_ang": 1.788, "bond_order": 0.59, "charge": -0.6, "hydrogen_bonds_accepted": 0, "angle_from_the_leaving_atom": 115}, {"atoms": "Ge2–F3", "group": "F", "length_ang": 1.767, "bond_order": 0.61, "charge": -0.58, "hydrogen_bonds_accepted": 0, "angle_from_the_leaving_atom": 120}, {"atoms": "Ge2–F4", "group": "F", "length_ang": 1.773, "bond_order": 0.6, "charge": -0.58, "hydrogen_bonds_accepted": 0, "angle_from_the_leaving_atom": 122}, {"atoms": "Ge2–O8", "group": "OH₂", "length_ang": 2.91, "bond_order": 0.08, "charge": -0.83, "hydrogen_bonds_accepted": 0, "angle_from_the_leaving_atom": 80}]}, {"point": "intermediate 4", "what": "an adduct", "molecules": "GeH₃NOF₃⁻ + 3 H₂O", "free_energy_at_25_C_kJ_per_mol": {"ωB97M-V": 37.7, "PBE0-D3(BJ)": 37.4, "r²SCAN-D4": 27.9, "LC-ωPBE-D3(BJ)": 48.5, "CCSD(T)": 46.1, "ωB97M-V in C-PCM": 23.2}, "energy_without_thermal_terms_by_ωB97M-V_kJ_per_mol": -38.0, "centre": "Ge2", "centre's_charge": 1.74, "centre's_neighbours": [{"atoms": "Ge2–N5", "group": "NH, which leaves", "length_ang": 1.779, "bond_order": 1.09, "charge": -1.13, "hydrogen_bonds_accepted": 2}, {"atoms": "Ge2–F1", "group": "F", "length_ang": 1.839, "bond_order": 0.52, "charge": -0.64, "hydrogen_bonds_accepted": 0, "angle_from_the_leaving_atom": 104}, {"atoms": "Ge2–F3", "group": "F", "length_ang": 1.79, "bond_order": 0.57, "charge": -0.6, "hydrogen_bonds_accepted": 0, "angle_from_the_leaving_atom": 126}, {"atoms": "Ge2–F4", "group": "F", "length_ang": 1.792, "bond_order": 0.57, "charge": -0.6, "hydrogen_bonds_accepted": 0, "angle_from_the_leaving_atom": 125}, {"atoms": "Ge2–O8", "group": "OH₂", "length_ang": 2.132, "bond_order": 0.33, "charge": -0.72, "hydrogen_bonds_accepted": 0, "angle_from_the_leaving_atom": 89}]}, {"point": "saddle 6", "what": "Between the two ends of its descents, H15 moves from O8 to O9 and H17 moves from O9 to N5.", "unstable_mode_per_cm": "1121i", "that_mode_mostly_changes": ["N5–H17", "O9–H17"], "free_energy_at_25_C_kJ_per_mol": {"ωB97M-V": 36.9, "PBE0-D3(BJ)": 32.5, "r²SCAN-D4": 20.3, "LC-ωPBE-D3(BJ)": 43.1, "CCSD(T)": 48.2, "ωB97M-V in C-PCM": 23.9}, "energy_without_thermal_terms_by_ωB97M-V_kJ_per_mol": -31.9, "note": "By ωB97M-V, with the thermal terms, it lies under a neighbouring minimum, and so is no barrier from that side.", "centre": "Ge2", "centre's_charge": 1.77, "centre's_neighbours": [{"atoms": "Ge2–N5", "group": "NH, which leaves", "length_ang": 1.792, "bond_order": 1.0, "charge": -1.07, "hydrogen_bonds_accepted": 2}, {"atoms": "Ge2–F1", "group": "F", "length_ang": 1.833, "bond_order": 0.53, "charge": -0.63, "hydrogen_bonds_accepted": 0, "angle_from_the_leaving_atom": 102}, {"atoms": "Ge2–F3", "group": "F", "length_ang": 1.785, "bond_order": 0.58, "charge": -0.59, "hydrogen_bonds_accepted": 0, "angle_from_the_leaving_atom": 125}, {"atoms": "Ge2–F4", "group": "F", "length_ang": 1.788, "bond_order": 0.58, "charge": -0.6, "hydrogen_bonds_accepted": 0, "angle_from_the_leaving_atom": 125}, {"atoms": "Ge2–O8", "group": "OH₂", "length_ang": 2.079, "bond_order": 0.37, "charge": -0.73, "hydrogen_bonds_accepted": 0, "angle_from_the_leaving_atom": 89}], "other_changing_bonds": [{"atoms": "N5–H17", "length_ang": 1.338, "bond_order": 0.41}, {"atoms": "O9–H15", "length_ang": 1.631, "bond_order": 0.16}, {"atoms": "O9–H17", "length_ang": 1.186, "bond_order": 0.46}]}, "intermediate 1", "saddle 2", "intermediate 2", "saddle 3", "intermediate 3", "saddle 4", "the products' complex"], "barrier_at_25_C_kJ_per_mol": {"ωB97M-V": 45.6, "PBE0-D3(BJ)": 46.7, "r²SCAN-D4": 48.9, "LC-ωPBE-D3(BJ)": 51.6, "CCSD(T)": 48.2, "ωB97M-V in C-PCM": 43.9}}, "net_reaction": {"about": "That bond's reaction with the neutral reagent, between separate molecules in the continuum with no explicit water, each at 1 mol/L but for water, which is pure. Against eight measured equilibria, ωB97M-V's net reactions are 28 kJ/mol (109%) too favourable for the four in which HF replaces a borate's OH, and 6 (47%) off on average for the rest.", "smiles": "O + [NH2][Ge]([F])([F])[F] >> N + [OH][Ge]([F])([F])[F]", "free_energy_at_25_C_kJ_per_mol": {"ωB97M-V": -2.9, "PBE0-D3(BJ)": -1.3, "r²SCAN-D4": -6.4, "LC-ωPBE-D3(BJ)": -0.7, "CCSD(T)": -2.2, "ωB97M-V in C-PCM": -6.5}, "energy_without_thermal_terms_by_ωB97M-V_kJ_per_mol": 6.3}, "other_saddles_or_held_points": {"about": "These are the structures' own B3LYP-D4 energies, with no thermal terms, above the reactants' complex. None is on the paths above.", "list": [{"between": ["intermediate 3", "an adduct"], "is_a_saddle": true, "energy_kJ_per_mol": -86.9, "changing_bonds_ang": ["O–H 1.26", "O–H 1.53", "O–H 1.17", "O–H 1.03"]}, {"between": ["intermediate 1", "an adduct"], "is_a_saddle": true, "energy_kJ_per_mol": -80.6, "changing_bonds_ang": ["N–H 1.24", "O–H 1.28"]}, {"between": ["an adduct", "an adduct"], "is_a_saddle": true, "energy_kJ_per_mol": -80.4, "changing_bonds_ang": ["Ge–O 2.86"]}, {"between": ["intermediate 1", "an adduct"], "is_a_saddle": true, "energy_kJ_per_mol": -77.1, "changing_bonds_ang": ["N–H 1.07", "O–H 1.04", "O–H 1.17", "O–H 1.26", "O–H 1.51"]}, {"between": ["intermediate 3", "an adduct"], "is_a_saddle": true, "energy_kJ_per_mol": -73.5, "changing_bonds_ang": ["Ge–O 2.99"]}, {"between": ["intermediate 1", "an adduct"], "is_a_saddle": true, "energy_kJ_per_mol": -35.1, "changing_bonds_ang": ["O–H 1.06", "O–H 1.34", "O–H 1.45", "O–H 1.12"]}, {"between": ["the reactants' complex", "an adduct"], "is_a_saddle": true, "energy_kJ_per_mol": 16.5, "changing_bonds_ang": ["Ge–O 3.31"]}]}, "starts_in_the_search": 8176, "series": ["MF₃–NH₂, in which what changes is the element M", "GeF₃–NH₂ with each etchant"], "structures_ang": {"the separate cluster": ["N 0.252 -0.089 -1.194", "Ge 0.010 0.111 0.563", "F 0.091 1.783 1.042", "F 1.253 -0.697 1.476", "F -1.459 -0.434 1.341", "H 0.307 -1.072 -1.475", "H -0.455 0.397 -1.753"], "the reactants' complex": ["F 0.182 -3.726 0.122", "Ge 0.606 -2.063 0.570", "F 1.412 -1.538 -0.918", "F 2.043 -2.425 1.546", "N -0.602 -0.922 1.112", "O -2.177 0.153 -0.826", "O 0.038 0.512 -2.425", "O 0.274 1.588 1.710", "O 1.084 2.562 -0.779", "H -1.627 -0.265 -0.086", "H -1.117 -1.335 1.899", "H -2.456 1.012 -0.477", "H -0.808 0.405 -1.922", "H 0.589 -0.219 -2.098", "H -0.010 0.637 1.521", "H 1.009 1.510 2.336", "H 0.821 2.234 0.112", "H 0.740 1.880 -1.396"], "saddle 1": ["F 1.566 2.510 -2.363", "Ge 1.103 1.772 -0.845", "F 2.224 2.539 0.262", "F -0.416 2.542 -0.476", "N 0.976 0.002 -0.971", "O 0.294 1.169 2.387", "O 0.020 -1.178 1.289", "O -1.499 -0.912 -2.227", "O -2.156 -2.058 0.225", "H 0.683 -0.479 -0.063", "H 1.836 -0.412 -1.344", "H 0.217 0.236 1.993", "H 1.242 1.364 2.388", "H 0.557 -1.865 1.709", "H -1.830 -1.331 -1.398", "H -0.631 -0.545 -1.950", "H -1.301 -1.729 0.693", "H -2.886 -1.626 0.692"], "intermediate 1": ["F -1.041 1.811 -0.454", "Ge -1.610 0.035 -0.443", "F -2.246 -1.706 -0.537", "F -3.235 0.614 -0.922", "N -1.124 -0.164 1.318", "O -0.500 -0.273 -1.831", "O 1.644 2.425 -0.211", "O 2.181 -0.241 -0.950", "O 1.487 -1.173 1.571", "H 1.285 -0.270 -1.354", "H 0.548 -0.845 1.493", "H -0.647 -1.174 -2.161", "H -1.121 0.722 1.826", "H 0.674 2.310 -0.267", "H 2.036 -0.639 -0.060", "H -1.719 -0.832 1.811", "H 1.978 1.536 -0.467", "H 1.411 -2.137 1.639"], "saddle 2": ["F -2.440 2.033 0.684", "Ge -1.092 0.842 0.866", "F -0.305 1.720 2.280", "F -1.756 -0.260 -0.517", "N 0.228 1.447 -0.307", "O 0.863 -1.007 1.354", "O -0.151 -1.783 -2.155", "O 2.071 -0.414 -1.049", "O -1.816 -0.311 2.057", "H -0.211 1.677 -1.202", "H 0.640 2.305 0.063", "H 1.444 -1.004 0.564", "H -0.764 -1.271 -1.587", "H 0.724 -1.411 -1.927", "H 1.470 0.361 -0.809", "H 2.946 -0.043 -1.236", "H -2.284 -1.007 1.570", "H 0.432 -1.874 1.348"], "intermediate 2": ["F -1.561 0.275 1.770", "Ge -0.937 0.604 0.048", "F -2.314 1.781 -0.316", "F -0.244 0.743 -1.662", "N 0.287 1.913 0.677", "O 2.722 0.766 0.661", "O -1.919 -0.856 -0.562", "O -0.154 -2.703 -1.413", "O 0.572 -0.847 0.462", "H 0.253 2.719 0.050", "H -0.014 2.248 1.595", "H 3.164 0.986 -0.173", "H 1.876 1.334 0.677", "H -2.464 -1.187 0.168", "H -0.949 -2.148 -1.193", "H -0.346 -3.582 -1.055", "H 0.546 -1.594 -0.184", "H 1.482 -0.452 0.451"], "saddle 3": ["F 0.551 2.367 -1.048", "Ge -0.431 1.309 0.109", "F -0.347 2.545 1.466", "F -1.413 0.119 1.152", "N 1.192 0.415 0.671", "O -0.504 -0.105 -1.447", "O 1.227 -1.754 -0.569", "O -2.017 1.946 -0.558", "O -0.713 -2.572 1.224", "H 1.159 0.254 1.681", "H 1.996 1.022 0.494", "H 0.140 -0.880 -1.266", "H 1.336 -0.730 0.061", "H 2.047 -1.931 -1.052", "H -1.392 -0.481 -1.558", "H -1.825 2.623 -1.223", "H -1.041 -1.651 1.270", "H 0.036 -2.498 0.593"], "intermediate 3": ["F -2.015 -1.772 0.915", "Ge -0.236 -1.314 0.642", "F 0.000 -2.918 -0.264", "F 0.189 -2.165 2.221", "N -0.882 -0.542 -1.156", "O -0.218 2.658 0.131", "O 1.527 -0.832 0.282", "O -0.504 0.338 1.467", "O 1.796 1.366 -1.350", "H 0.110 3.311 0.768", "H -0.182 0.088 -1.563", "H -1.064 -1.287 -1.834", "H 1.147 1.948 -0.898", "H -1.748 -0.009 -1.040", "H -1.374 0.343 1.892", "H -0.338 1.820 0.656", "H 1.992 -1.595 -0.092", "H 1.800 0.561 -0.777"], "saddle 4": ["F -0.656 1.784 0.229", "Ge -1.335 0.585 -1.015", "F -2.880 1.475 -1.078", "F -1.979 -0.734 -2.144", "N 1.291 -0.671 -1.057", "O 0.440 -1.150 2.289", "O -0.351 1.322 -2.330", "O -1.414 -0.613 0.342", "O 1.582 1.371 1.796", "H -0.247 -0.966 1.602", "H 0.848 1.637 1.207", "H 1.613 -0.369 -0.135", "H 2.115 -0.694 -1.663", "H 0.976 -1.638 -0.958", "H -1.745 -1.455 -0.010", "H -0.047 -1.190 3.125", "H 0.489 0.827 -2.285", "H 1.301 0.476 2.087"], "the products' complex": ["F 2.940 0.818 1.309", "Ge 1.272 0.241 1.008", "F 2.006 -1.259 0.207", "F 0.655 1.707 1.922", "N 0.684 -0.685 -2.717", "O -2.221 1.140 -0.261", "O 0.475 0.797 -0.480", "O 0.481 -0.804 2.249", "O -2.332 -0.423 2.083", "H -2.392 2.078 -0.093", "H 1.650 -0.787 -3.038", "H 0.159 -0.269 -3.490", "H -1.373 -0.590 2.206", "H 0.602 0.190 -1.292", "H 0.676 -1.735 2.056", "H -2.364 0.141 1.279", "H -1.237 1.072 -0.357", "H 0.318 -1.632 -2.589"], "saddle 5": ["F -1.991 2.711 1.481", "Ge -1.434 1.190 0.724", "F -1.147 0.277 2.210", "F -3.040 0.597 0.265", "N -0.130 1.380 -0.440", "O 2.259 0.419 0.368", "O -0.223 -0.371 -2.482", "O -1.065 -1.587 -0.062", "O 1.396 -2.019 1.190", "H 2.567 0.970 1.103", "H -0.086 2.379 -0.675", "H 1.363 0.818 0.094", "H -0.967 -0.147 -3.059", "H -0.206 0.360 -1.774", "H -0.817 -1.339 -0.977", "H -0.208 -1.798 0.373", "H 1.789 -1.149 0.912", "H 1.937 -2.692 0.750"], "intermediate 4": ["F -1.987 2.424 1.397", "Ge -1.393 0.849 0.656", "F -1.169 0.159 2.292", "F -3.070 0.446 0.170", "N -0.095 1.366 -0.447", "O 2.301 0.388 0.247", "O -0.168 -0.424 -2.409", "O -1.044 -1.173 0.078", "O 1.267 -1.919 1.177", "H 2.659 0.948 0.952", "H -0.107 2.389 -0.499", "H 1.393 0.806 0.004", "H -0.869 -0.216 -3.044", "H -0.121 0.384 -1.776", "H -0.825 -1.137 -0.889", "H -0.209 -1.523 0.510", "H 1.753 -1.106 0.865", "H 1.685 -2.661 0.716"], "saddle 6": ["F 1.843 1.833 -1.980", "Ge 1.116 1.124 -0.455", "F -0.173 2.359 -0.504", "F 2.474 1.777 0.508", "N 0.922 -0.598 -0.911", "O -2.340 0.332 1.042", "O -1.735 -1.164 -1.142", "O 0.284 0.683 1.398", "O 1.056 -1.805 1.281", "H 1.479 -0.816 -1.742", "H -2.807 1.139 0.778", "H -2.232 -0.195 0.205", "H -2.063 -0.808 -1.981", "H -0.743 -0.949 -1.131", "H 0.577 -0.274 1.578", "H -0.714 0.630 1.320", "H 1.075 -1.344 0.188", "H 1.980 -1.923 1.548"]}, "run_times": ["search by a learned potential (OrbMol-v2) plus a model of solvation, 2 runs (11 to 18 atoms): 298 to 1,166 s each on 16 vCPUs (AMD EPYC).", "convergence of saddles, with the descents to their ends, by B3LYP-D4 in C-PCM water, in PySCF, 13 runs (18 atoms): 145 to 697 s each on 8 vCPUs (AMD EPYC, Intel Xeon).", "relaxation of the lowest candidates by B3LYP-D4 in C-PCM water, in PySCF, 6 runs (18 atoms): 191 to 289 s each on 8 vCPUs (AMD EPYC).", "vibrations by B3LYP-D4 in C-PCM water, in PySCF, 12 runs (18 atoms): 209 to 366 s each on 16 vCPUs (AMD EPYC, Intel Xeon).", "def2-TZVPD single points in PySCF, in four functionals in SMD water, and in ωB97M-V also in C-PCM and a vacuum, 23 runs (3 to 18 atoms): 14 to 627 s each on 4 vCPUs (AMD EPYC, Intel Xeon).", "search by a learned potential (OrbMol-v2) plus a model of solvation, 4 runs (3 to 7 atoms): 10 to 112 s each on 4 vCPUs (AMD EPYC).", "relaxation of the lowest candidates by B3LYP-D4 in C-PCM water, in PySCF, 5 runs (3 to 11 atoms): 17 to 108 s each on 4 vCPUs (AMD EPYC, Intel Xeon).", "vibrations by B3LYP-D4 in C-PCM water, in PySCF, 5 runs (3 to 11 atoms): 7 to 101 s each on 4 vCPUs (AMD EPYC)."]}